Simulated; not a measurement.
{"formula": "Ca4Ta2O9", "space_group": "P2_1/c", "property": "point defect", "of": {"defect": "Tm on Ca's site", "site": ["Ca", "2d", 0.5, 0, 0.5]}, "method": {"name": "HSE06 supercell at one k-point, with the atoms held where r²SCAN left them after a search in PBEsol, and corrected for its size, with the 4f electrons of Tm held in the core, as many as Tm³⁺ has", "program": "VASP 6.6.1, with our DFT code for the band gap and the permittivities, and pydefect 0.10.1 for the correction", "known_error": "This sort of defect wasn't checked systematically, but donors' levels deeper than 0.1 eV were 0.3 eV from measured ones on average, and anion vacancies' 0.5 eV; any level at which the 4f shell of Tm gains or loses an electron is missing, and so is any charge that needs one."}, "notes": ["Only the nearest neighbours are listed, so longer bonds may be left out.", "In such a compound of Ta, HSE06's gap may be too wide as well as too narrow, and the levels' depths err with it.", "The remaining notes are on the crystal's structure and ground state.", "In a wide-gap oxide of Ti, V, Nb, Ta, Mo or W, the gap in r²SCAN is typically 0 to 15% below the measured edge of absorption, by our tests."], "caution": "Some of these results are doubtful; see the notes after them.", "values": {"host_band_gap_eV": 5.58, "stable_charges": [1, 0], "further_charges_may_be_stable": true, "transition_levels": [{"charges": "+1/0", "above_valence_band_eV": null, "below_conduction_band_eV": null}]}, "structure": {"cell": {"a": 9.807, "b": 5.519, "c": 17.046, "beta": 124.04}, "sites": [["Ca", "2a", 0, 0, 0], ["Ca", "2d", 0.5, 0, 0.5], ["Ca", "4e", 0.0463, 0.0196, 0.395], ["Ca", "4e", 0.2855, 0.5033, 0.7709], ["Ca", "4e", 0.3773, 0.0183, 0.0715], ["Ta", "4e", 0.174, 0.5079, 0.3358], ["Ta", "4e", 0.3322, 0.5105, 0.1641], ["O", "4e", 0.0458, 0.699, 0.7498], ["O", "4e", 0.1226, 0.6154, 0.4238], ["O", "4e", 0.172, 0.1702, 0.5533], ["O", "4e", 0.1979, 0.7039, 0.6293], ["O", "4e", 0.2236, 0.0923, 0.735], ["O", "4e", 0.2638, 0.2103, 0.4038], ["O", "4e", 0.378, 0.6783, 0.3987], ["O", "4e", 0.4434, 0.6183, 0.1069], ["O", "4e", 0.48, 0.2089, 0.2176]], "relaxed_in": "r²SCAN", "starting_structure": "a calculated one from the Materials Project"}, "ground_state": {"method": "r²SCAN", "program": "our DFT code", "energy_above_hull_meV_per_atom": 0, "magnetic_order": "none"}, "notes_on_the_results": {"notes": ["Charges from +1 to −1 were calculated, in a supercell of 120 atoms whose images lie 11.0 Å apart. There, at one mean-value k-point, away from Γ, VASP relaxed twelve defect structures with PBEsol, and then, with r²SCAN, the best at each charge that the defect held. A relaxation stops, often at its first step in the second functional, once it is predicted to gain under 4 meV more in the first or 8 meV in the second, and that gain is counted. One that runs out of steps may have up to 50 meV left. The size correction (after Kumagai and Oba) uses a static permittivity of 19 to 36 by axis. Of three sites it is on the one that is lowest at a charge of +1, by 0.36 and 0.49 eV in PBEsol. Its other charges were started only there, and on another site its levels may differ. Of the five sites that Ca has, only three were calculated.", "VASP then ran HSE06 on two of the defect's structures and on the perfect cell, with the atoms held. Those are the states that were stable in r²SCAN or might become so, and the hybrid hasn't tested any other charge. The valence-band top is the perfect cell's highest level, moved by r²SCAN's step from its k-point to the true top, and the gap of 5.6 eV is HSE06's by our DFT code. These values leave out spin–orbit coupling, which narrows the ground state's gap by 0.05 eV.", "As the Fermi level rises through the gap, the defect's charge goes from +1 to 0. (+1/0) isn't settled: at a charge of 0, the study in r²SCAN, with self-interaction taken out, traps its electron, and the hybrid binds it less than that study does, and by under 0.6 eV if at all, on a structure from that study. It isn't known whether the defect can turn negative.", "Counting from the valence-band top, the study from r²SCAN's energies, in the same gap, has (+1/0) at 5.05 eV. That study's energy at a charge of 0 isn't plain r²SCAN's, whose self-interaction tends to spread a carrier. The trapped electron's energy is taken from its orbital, as calculated in the same structure without that carrier.", "At a charge of +1, it has 6 O at 2.20 Å, where Ca had 6 O at 2.28 Å.", "With self-interaction taken out, the study in r²SCAN traps an electron 0.53 eV from the conduction-band bottom, at a charge of 0. Methods can differ by half an eV or more on such a carrier, even on one structure.", "The 4f electrons of Tm are held in the core, so any band edge, level or trapping that they would bring is left out. At a charge of −1 the extra electrons spread widely from each of the search's usual starting structures that settled in PBEsol, whose conduction band lies too low. So four distorted starting structures were relaxed again at a k-point where that band lies 0.12 eV higher. None gave a settled structure with those electrons localised in the gap. A DX centre isn't ruled out.", "These further numbers aren't settled. A state at a charge of 0 isn't counted, since a carrier is bound less than in r²SCAN with its self-interaction taken out. If it is counted, then by HSE06's own states, at +1 and 0, (+1/0) lies 0.18 eV below the conduction-band bottom.", "No starting structure put a second electron into the first one's distortion, so a state with two may lie lower than any here, which would deepen its level or add one."]}, "run_times": {"this_property": ["Our DFT code, r²SCAN single point (60 atoms, 16 k-points): 13 s on 16 vCPUs (AMD EPYC).", "Our DFT code, HSE06 single point with band energies (60 atoms, 8 k-points, bands at 3 k-points): 5.3 min on 32 vCPUs (AMD EPYC).", "Our DFT code, r²SCAN single point with band energies (60 atoms, 30 k-points, bands at 4 k-points): 22 s on 16 vCPUs (AMD EPYC).", "Our DFT code, r²SCAN DFPT Γ-point phonons, permittivity and Born charges with their ground state (60 atoms, 16 k-points, further k-points of its own for the field's response): 6.3 min on 16 vCPUs (AMD EPYC).", "pydefect, finite-size charge corrections, 21 runs: 2 to 6 s each on 4 vCPUs (AMD EPYC), summing to 61 s.", "Its runs, timed or not, include those on the perfect crystal, and the semilocal search for the defect's structures."]}}